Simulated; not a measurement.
{"formula": "NbPd4Pt2", "space_group": "P1", "property": "Bader charges", "method": {"name": "r²SCAN, with Bader's analysis of the density", "program": "our DFT code", "known_error": "In our tests on over 100 crystals, our DFT code's and VASP's mean charges of an element differed by 0.01 e in the median, and by about 0.3 e at most, in perchlorates, where our DFT code's match a calculation with all the electrons."}, "notes": ["Sites are numbered by element in the order of the structure's list, and are given only where an element's atoms differ by 0.05 e or more.", "A Bader charge is not an oxidation state: in a salt it's usually smaller, and in an alloy it also counts how the atoms share the space.", "Our own script averages the atoms' charges, and gives any maximum of the density on a bond between two like atoms of a non-metal or metalloid to those atoms.", "Electrons between the atoms, as in an electride, count as an atom's unless the density has a maximum there.", "The values leave out spin–orbit coupling."], "values": {"mean_charges_e": {"Nb": 1.62, "Pd": -0.19, "Pt": -0.42}, "charges_of_unlike_sites_e": {"Pd1": -0.25, "Pd2": -0.08, "Pd3": -0.29, "Pd4": -0.21, "Pd5": -0.19, "Pd6": -0.26, "Pd7": -0.08, "Pd8": -0.2, "Pt1": -0.52, "Pt2": -0.49, "Pt3": -0.34, "Pt4": -0.34}, "mean_basin_volumes_Å3": {"Nb": 12.1, "Pd": 15.3, "Pt": 17.2}}, "structure": {"cell": {"a": 5.424, "b": 6.55, "c": 7.314, "alpha": 116.01, "beta": 98.58, "gamma": 104.54}, "sites": [["Nb", "1a", 0, 0, 0], ["Nb", "1a", 0.2705, 0.7004, 0.6519], ["Pd", "1a", 0.1032, 0.598, 0.9479], ["Pd", "1a", 0.4273, 0.4061, 0.1224], ["Pd", "1a", 0.5313, 0.009, 0.087], ["Pd", "1a", 0.5779, 0.5572, 0.852], ["Pd", "1a", 0.6943, 0.1406, 0.7998], ["Pd", "1a", 0.7327, 0.6843, 0.561], ["Pd", "1a", 0.8417, 0.2936, 0.5269], ["Pd", "1a", 0.961, 0.436, 0.2373], ["Pt", "1a", 0.1652, 0.094, 0.7014], ["Pt", "1a", 0.3057, 0.262, 0.4115], ["Pt", "1a", 0.3953, 0.8519, 0.3775], ["Pt", "1a", 0.8719, 0.8483, 0.2742]], "relaxed_in": "r²SCAN", "starting_structure": "a calculated one from the Alexandria database"}, "ground_state": {"method": "r²SCAN", "program": "our DFT code", "energy_above_hull_meV_per_atom": 95, "magnetic_order": "none"}, "run_times": {"this_property": ["Our DFT code, r²SCAN single point with Bader charges (14 atoms, 441 k-points): 2.3 min on 16 vCPUs (Intel Xeon)."]}}